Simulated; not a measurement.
{"molecule": "SiCl3(OH)", "what": "The cross section and rate for the ionisation of trichloro(hydroxy)silane by electrons, with its polarisability, in the gas", "formula": "HCl3OSi", "ligands": {"OH": "hydroxo"}, "about": "Each species is calculated as one molecule in vacuum, in its lowest form found. Molecules are chosen to fill series, and some have never been made.", "series": ["The ions of MCl3(OH), in the gas", "The ions of Si(OH)X3, in the gas", "The ions of SiCl3X, in the gas", "The ions of SiClₙ(OH), in the gas", "The ions of SiCl₄₋ₙ(OH)ₙ, in the gas"], "method": {"structure": "The lowest form found of the neutral, a singlet, from starts that the learned potential OrbMol-v2 proposed. It was relaxed in ωB97X-D3(BJ), in PySCF.", "cross_section": "The binary-encounter-Bethe (BEB) model of Kim and Rudd (Phys. Rev. A 50, 3954), a formula with no fitted constant, on the binding and kinetic energies of Hartree–Fock orbitals from PySCF 2.15.1. Those are in def2-TZVP. The level with the largest share (94%) of the orbital that ωB97X-D3(BJ)'s ion lacks is moved to ωB97M-V's vertical ionisation energy, as is any that lies above that, and the others keep Hartree–Fock's energies, which are often too deep. The rates depend strongly on those levels, so they're rougher than the peak. It's the total over all the ions that a collision gives, but leaves out excitation followed by autoionisation. Orbitals of like energies are listed together. Atoms beyond Ne have that basis uncontracted, and SBKJC core potentials, after Huo and Kim (Chem. Phys. Lett. 319, 576). Ionisation from those cores is left out.", "on_G₀W₀'s_levels": "The same sum, on ωB97X-D3(BJ)'s orbitals in that basis, with their binding energies from PySCF's G₀W₀ (density-fitted, by analytic continuation), and with no level moved. Each estimates a band of the photoelectron spectrum, without spin–orbit coupling, though beyond about 20 eV a real band often breaks up into satellites. Levels that DFT puts deeper than 40 eV only keep DFT's energies, and are marked so. A level's make-up is Löwdin's, in the free atoms' orbitals.", "dipole_and_polarisability": "ωB97M-V without its VV10 term, in PySCF, with all electrons in x2c-TZVPPall and diffuse functions. The polarisability is the electronic part alone, from the dipole in small static fields."}, "checks_against_measurements": ["On 13 measured peak cross sections of main-group molecules (etchants, CO2 and halides of Si, Ga, Ge and Sn), BEB on Hartree–Fock's levels is off by a mean of 1.54 Å² (20.6%), and it misses the limits that were set beforehand (20% in values, 50% in their differences, and 85% of those with the right sign). Its mean signed error is -9.8%, and its largest is 3.71 Å². Its differences between related molecules are 38% off, and 10 of the 11 that are clearly not zero have the right sign. On those 13, BEB on G₀W₀'s levels is off by 22.7%, and misses the limits too. On 7 more (alcohols, oxides of nitrogen and C2H2), which are too few to judge, the two are off by 12.5% and 20.6%, or 16.1% and 19.5% with a rough value for SiMe4.", "The rates, and the cross sections away from the peak, aren't checked.", "On 240 measured photoelectron bands up to 20 eV, of 50 small closed-shell molecules with no metal (matched in order), G₀W₀ is off by a mean of 0.24 eV (1.6%) and at most 1.0 eV, which passes the limit of 3% that was set beforehand. On 58 measured first bands of closed shells, many with heavy atoms, G₀W₀ is off by a mean of 0.15 eV (1.3%) and at most 0.5 eV, which passes the limit of 3% that was set beforehand. Radicals' aren't checked.", "On 16 measured polarisabilities (of hydrides, halides, three metallocenes and OsO4), ωB97M-V is off by a mean of 0.31 Å³ (3.6%), which passes the limit of 6% that was set beforehand, as do its trends. It had no case like this one, so this counts as unchecked."], "vertical_ionisation_energy_eV": {"ωB97M-V": 11.77, "PBE0-D3(BJ)": 11.36, "r²SCAN-D4": 11.08, "B2GP-PLYP-D3(BJ)": 11.75, "CCSD(T)": 11.93}, "Hartree–Fock_orbitals_[binding_eV,kinetic_eV,electrons]": [[12.6, 25.0, 2, "moved to the ionisation energy"], [13.0, 26.2, 4], [13.8, 24.9, 6], [14.8, 39.9, 2], [15.4, 31.7, 2], [16.6, 35.4, 2], [16.7, 39.5, 2], [18.4, 31.1, 2], [21.3, 41.7, 2], [30.2, 14.9, 4], [31.3, 13.7, 2], [37.8, 70.1, 2], [560.5, 794.4, 2]], "BEB_cross_section_Å²": {"12 eV": 0.0228, "15 eV": 0.91, "20 eV": 3.78, "30 eV": 8.03, "50 eV": 11.7, "70 eV": 12.6, "100 eV": 12.3, "200 eV": 9.8, "500 eV": 5.74, "1000 eV": 3.47}, "its_peak": {"eV": 76, "Å²": 12.6}, "BEB_rate_coefficient_for_Maxwellian_electrons_m³_per_s": {"kT = 2 eV": {"value": 1.3e-16, "with_the_methods'_highest_and_lowest_ionisation_energies": [1.2e-16, 1.5e-16]}, "kT = 3 eV": {"value": 1.5e-15, "with_the_methods'_highest_and_lowest_ionisation_energies": [1.5e-15, 1.6e-15]}, "kT = 5 eV": {"value": 1.3e-14, "with_the_methods'_highest_and_lowest_ionisation_energies": [1.2e-14, 1.3e-14]}, "kT = 10 eV": {"value": 7.7e-14, "with_the_methods'_highest_and_lowest_ionisation_energies": [7.7e-14, 8e-14]}}, "on_G₀W₀'s_levels": {"G₀W₀_levels_[binding_eV,kinetic_eV,electrons,make-up]": [[12.0, 25.4, 2, "100% Cl 3p"], [12.2, 32.0, 2, "83% Cl 3p"], [12.3, 26.8, 2, "94% Cl 3p"], [13.1, 27.4, 6, "87% Cl 3p"], [13.6, 39.8, 2, "52% Cl 3p, 46% O 2p"], [14.3, 39.1, 2, "51% Cl 3p, 38% O 2p"], [15.4, 27.6, 2, "58% Cl 3p, 20% O 2p"], [15.4, 31.8, 2, "51% Cl 3p, 27% O 2p"], [17.1, 30.4, 2, "46% Cl 3p, 21% O 2p"], [19.8, 40.0, 2, "55% O 2p"], [25.7, 15.0, 4, "84% Cl 3s"], [26.6, 14.3, 2, "74% Cl 3s"], [32.7, 69.9, 2, "71% O 2s"], [523.9, 793.8, 2, "100% O 1s", "DFT's"]], "BEB_cross_section_Å²": {"15 eV": 1.31, "20 eV": 4.6, "30 eV": 9.29, "50 eV": 13.2, "70 eV": 14.1, "100 eV": 13.7, "200 eV": 10.8, "500 eV": 6.25, "1000 eV": 3.77}, "its_peak": {"eV": 74, "Å²": 14.1}, "BEB_rate_coefficient_for_Maxwellian_electrons_m³_per_s": {"kT = 2 eV": 1.7e-16, "kT = 3 eV": 1.9e-15, "kT = 5 eV": 1.5e-14, "kT = 10 eV": 9e-14}, "agreement": "Its first level, at 12.03 eV, is 2% above ωB97M-V's vertical ionisation energy without its spin–orbit shift. Its peak is 12% above that on Hartree–Fock's levels, and its rate at kT = 3 eV is 28% above theirs."}, "in_ωB97M-V": {"dipole_moment_D": 1.56, "mean_polarisability_Å³": 10.1}, "atoms_in_ωB97X-D3(BJ)_Å": "Si 0.000 0.000 0.000; Cl 0.313 -1.390 -1.443; Cl -0.060 1.837 -0.822; Cl -1.778 -0.417 0.882; O 1.205 0.005 1.081; H 1.387 -0.802 1.569", "run_times": ["ωB97X-D3(BJ) relaxations of a neutral species, with its vibrations, and its single points in four functionals and with spin–orbit coupling, and its ions at that structure, its Hartree–Fock orbitals and its dipole in small fields, in PySCF (6 atoms): 393 s on 4 vCPUs (AMD EPYC).", "ωB97X-D3(BJ) single points of a neutral and its cation, with the neutral's Hartree–Fock orbitals and G0W0 levels, in PySCF (6 atoms): 54 s on 4 vCPUs (Intel Xeon)."]}